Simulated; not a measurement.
{"material": "Pb(001) on Pd₂Si(10−11) (Fe₂P structure)", "family": "metal films on silicides and a germanide", "design": {"metal": "Pb(001)", "substrate": "Pd2Si(10-11)"}, "interface": "Pb(001) on Pd₂Si(10−11) (Fe₂P structure)", "metal_structure": "fcc", "model": "A clean film on a clean face, at 0 K. It is strained to a common cell with at least six of its atoms to a layer, and never to a smaller one or a multiple of that, even where the two lattices match, so it usually meets the face at many different sites. The work of adhesion is the work to part them, or twice the metal's surface energy if that is less. The contact angle follows from it by the Young–Dupré equation.", "method": "r²SCAN+rVV10 with PAW at 450 eV, in the DFT code. The learned potential PET-MAD searched for the face's reconstruction and the film's placing, and DFT relaxed the lowest that it found, with the ceramic's lower half held and the film's outer layers rigid. There is no dipole correction. Each material's crystal and surface energy, and an insulator's band edges, were calculated once beforehand, and aren't among this design's timed runs.", "check_against_measurements": {"summary": "No measurement of wetting was found for these crystals, so the values are unchecked. On insulating oxides and halides, the same method's changes were 0.73 J/m² off, against 0.84 for predicting none.", "properties": {}}, "work_of_adhesion_J_per_m2": 0.93, "work_to_part_J_per_m2": 1.59, "work_to_part_before_sides_relax_J_per_m2": 1.96, "work_to_part_by_PET_MAD_J_per_m2": 1.27, "given_back_as_sides_relax_J_per_m2": {"film": 0.27, "ceramic": 0.1}, "contact_angle_degrees": 0, "metal_surface_energy_J_per_m2": 0.47, "ceramic_surface_energy_mean_of_both_faces_J_per_m2": 1.93, "first_layer_above_highest_ceramic_atom_angstrom": 1.71, "first_layer_to_nearest_ceramic_atom": {"Pb–Pd": {"least_angstrom": 2.73, "mean_angstrom": 2.84, "film_atoms": 7, "film_atoms_near_the_least": 7, "near_means_within_angstrom": 0.35}, "Pb–Si": {"least_angstrom": 2.95, "mean_angstrom": 3.26, "film_atoms": 7, "film_atoms_near_the_least": 5, "near_means_within_angstrom": 0.35}}, "in_the_top_angstrom_of_a_cell_of_the_bare_face": "2 Pd and 2 Si", "area_angstrom2": 85.1, "film_principal_strains": [0.0585, -0.0638], "angle_as_laid_between_film_shortest_in_plane_bond_and_face_shortest_repeat_degrees": 34.2, "k_mesh": [4, 2, 1], "crystals": ["Pd₂Si is indexed in P-62m, with a = 6.460 Å, c = 3.479 Å, as DFT relaxed it. It started from the Crystallography Open Database's entry 9017376, which PET-MAD relaxed first."], "structure_relaxed_by_PET_MAD": {"cell_angstrom": [[-4.493, 5.801, 0.0], [-10.181, -5.801, 0.0], [0.0, 0.0, 28.854]], "elements": ["Pd", "Pd", "Pd", "Pd", "Pd", "Pd", "Si", "Si", "Pd", "Pd", "Si", "Si", "Si", "Si", "Pd", "Pd", "Pd", "Pd", "Pd", "Pd", "Pd", "Pd", "Pd", "Pd", "Si", "Si", "Pd", "Pd", "Si", "Si", "Si", "Si", "Pd", "Pd", "Pd", "Pd", "Pd", "Pd", "Pd", "Pd", "Pd", "Pd", "Si", "Si", "Pd", "Pd", "Si", "Si", "Si", "Si", "Pd", "Pd", "Pd", "Pd", "Pb", "Pb", "Pb", "Pb", "Pb", "Pb", "Pb", "Pb", "Pb", "Pb", "Pb", "Pb", "Pb", "Pb", "Pb", "Pb", "Pb", "Pb", "Pb", "Pb", "Pb", "Pb", "Pb", "Pb", "Pb", "Pb", "Pb", "Pb"], "positions_angstrom": [[-10.584, -0.358, 5.5], [-3.247, -0.358, 5.5], [-5.583, 1.277, 5.825], [-8.427, -4.524, 5.825], [-11.185, -4.386, 6.166], [-8.341, 1.415, 6.166], [-9.874, -2.426, 6.376], [-7.03, 3.374, 6.376], [-12.352, -1.913, 6.878], [-5.015, -1.913, 6.878], [-3.288, 1.673, 6.707], [-10.625, 1.673, 6.707], [-14.265, -0.186, 7.255], [-6.928, -0.186, 7.255], [-4.877, 3.381, 7.457], [-7.721, -2.42, 7.457], [-9.458, -0.333, 8.05], [-2.121, -0.333, 8.05], [-4.834, 0.491, 8.306], [-12.172, 0.491, 8.306], [-10.018, -3.676, 8.591], [-7.174, 2.124, 8.591], [-2.618, 2.236, 9.062], [-9.955, 2.236, 9.062], [-11.46, -1.576, 9.264], [-4.123, -1.576, 9.264], [-3.865, 4.705, 9.722], [-6.693, -1.092, 9.765], [-4.957, 2.45, 9.766], [-7.782, -3.328, 9.772], [-1.275, 0.612, 10.242], [-8.613, 0.615, 10.246], [-9.418, -1.68, 10.541], [-6.565, 4.141, 10.527], [-3.898, 0.429, 10.949], [-11.16, 0.473, 10.938], [-6.545, 1.318, 11.23], [-9.354, -4.504, 11.193], [-11.677, -3.067, 11.692], [-8.838, 2.81, 11.715], [-4.249, 3.086, 12.089], [-7.065, -2.763, 12.126], [-13.0, -0.804, 12.066], [-5.77, -0.76, 12.253], [-8.322, -0.302, 12.762], [-1.017, -0.219, 12.783], [-9.367, -2.632, 12.854], [-6.61, 3.248, 12.821], [-2.946, 1.304, 13.067], [-10.176, 1.259, 13.09], [-10.988, -0.99, 13.431], [-3.714, -0.906, 13.515], [-5.55, 1.269, 13.82], [-8.387, -4.717, 13.783], [-7.424, 3.144, 15.683], [-11.114, 2.471, 15.571], [-15.358, 1.745, 15.041], [-18.574, 0.689, 16.011], [-11.877, 5.623, 15.422], [-10.771, -0.848, 16.174], [-13.992, -1.574, 14.907], [-5.683, 2.1, 18.387], [-9.073, 1.282, 18.084], [-13.059, 0.457, 17.988], [-16.164, -0.467, 17.987], [-9.843, 4.496, 18.234], [-13.131, 3.677, 18.301], [-16.905, 2.877, 18.245], [-7.7, 3.315, 20.877], [-11.251, 2.486, 20.877], [-14.802, 1.657, 20.877], [-18.352, 0.829, 20.877], [-11.722, 5.801, 20.877], [-10.78, -0.828, 20.877], [-14.33, -1.657, 20.877], [-5.689, 2.072, 23.354], [-9.24, 1.243, 23.354], [-12.791, 0.414, 23.354], [-16.341, -0.414, 23.354], [-9.711, 4.558, 23.354], [-13.262, 3.729, 23.354], [-16.813, 2.9, 23.354]]}, "structure_relaxed_by_DFT": {"cell_angstrom": [[-4.493, 5.801, 0.0], [-10.181, -5.801, 0.0], [0.0, 0.0, 28.854]], "elements": ["Pd", "Pd", "Pd", "Pd", "Pd", "Pd", "Si", "Si", "Pd", "Pd", "Si", "Si", "Si", "Si", "Pd", "Pd", "Pd", "Pd", "Pd", "Pd", "Pd", "Pd", "Pd", "Pd", "Si", "Si", "Pd", "Pd", "Si", "Si", "Si", "Si", "Pd", "Pd", "Pd", "Pd", "Pd", "Pd", "Pd", "Pd", "Pd", "Pd", "Si", "Si", "Pd", "Pd", "Si", "Si", "Si", "Si", "Pd", "Pd", "Pd", "Pd", "Pb", "Pb", "Pb", "Pb", "Pb", "Pb", "Pb", "Pb", "Pb", "Pb", "Pb", "Pb", "Pb", "Pb", "Pb", "Pb", "Pb", "Pb", "Pb", "Pb", "Pb", "Pb", "Pb", "Pb", "Pb", "Pb", "Pb", "Pb"], "positions_angstrom": [[-10.584, -0.358, 5.5], [-3.247, -0.358, 5.5], [-5.583, 1.277, 5.825], [-8.427, -4.524, 5.825], [-11.185, -4.386, 6.166], [-8.341, 1.415, 6.166], [-9.874, -2.426, 6.376], [-7.03, 3.374, 6.376], [-12.352, -1.913, 6.878], [-5.015, -1.913, 6.878], [-3.288, 1.673, 6.707], [-10.625, 1.673, 6.707], [-14.265, -0.186, 7.255], [-6.928, -0.186, 7.255], [-4.877, 3.381, 7.457], [-7.721, -2.42, 7.457], [-9.458, -0.333, 8.05], [-2.121, -0.333, 8.05], [-4.834, 0.491, 8.306], [-12.172, 0.491, 8.306], [-10.018, -3.676, 8.591], [-7.174, 2.124, 8.591], [-2.618, 2.236, 9.062], [-9.955, 2.236, 9.062], [-11.46, -1.576, 9.264], [-4.123, -1.576, 9.264], [-3.843, 4.709, 9.721], [-6.678, -1.09, 9.784], [-4.964, 2.451, 9.737], [-7.776, -3.327, 9.753], [-1.25, 0.62, 10.221], [-8.605, 0.616, 10.237], [-9.391, -1.672, 10.517], [-6.531, 4.16, 10.487], [-3.916, 0.425, 10.918], [-11.166, 0.457, 10.888], [-6.561, 1.338, 11.227], [-9.339, -4.494, 11.176], [-11.656, -3.019, 11.675], [-8.817, 2.977, 11.613], [-4.256, 3.085, 12.039], [-7.06, -2.823, 12.13], [-13.012, -0.804, 12.071], [-5.78, -0.76, 12.24], [-8.247, -0.355, 12.742], [-1.012, -0.218, 12.726], [-9.386, -2.616, 12.839], [-6.613, 3.294, 12.799], [-2.939, 1.338, 13.006], [-10.002, 1.3, 12.948], [-10.955, -0.866, 13.354], [-3.716, -0.842, 13.498], [-5.571, 1.308, 13.792], [-8.556, -4.757, 13.788], [-7.326, 3.185, 15.659], [-11.236, 2.418, 15.442], [-15.461, 1.737, 15.003], [-18.653, 0.681, 15.991], [-11.881, 5.645, 15.408], [-10.855, -0.825, 16.081], [-14.113, -1.511, 14.953], [-5.692, 2.141, 18.37], [-9.038, 1.29, 17.916], [-12.996, 0.405, 18.137], [-16.124, -0.425, 17.856], [-9.922, 4.416, 18.107], [-13.197, 3.684, 18.191], [-16.902, 2.901, 18.241], [-7.731, 3.298, 20.718], [-11.281, 2.469, 20.718], [-14.832, 1.641, 20.718], [-18.383, 0.812, 20.718], [-11.753, 5.784, 20.718], [-10.81, -0.845, 20.718], [-14.361, -1.674, 20.718], [-5.72, 2.055, 23.195], [-9.27, 1.226, 23.195], [-12.821, 0.398, 23.195], [-16.372, -0.431, 23.195], [-9.742, 4.541, 23.195], [-13.292, 3.712, 23.195], [-16.843, 2.884, 23.195]]}, "work_of_adhesion_is_capped": "The calculated work to part is larger than the metal's own work of cohesion, so the work of adhesion is the latter. The work to part is the interface's, and a margin of under about 0.1 J/m² doesn't settle which would break first.", "run_times": ["search of a film's placings with PET-MAD (82 atoms): 58 s on 16 vCPUs (AMD EPYC).", "r²SCAN+rVV10 relaxation of a slab, 5 runs (28 to 82 atoms): 24 to 358 s each on 16 vCPUs (AMD EPYC, Intel Xeon)."]}